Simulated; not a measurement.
{"formula": "Nb2BN", "space_group": "Cmcm", "property": "phonon spectrum", "method": {"name": "harmonic phonons by finite displacements in r²SCAN", "program": "The DFT code for the forces and phonopy 4.13 for the interpolation, with our own scripts for the force constants and sums", "known_error": "In our tests on crystals that r²SCAN makes metals without moments, the entropy at 298 K was typically 2% from the measured one and at worst 13% too low (13 crystals), the highest optical frequency at Γ, without any longitudinal shift, typically 4% and at worst 14% (14), and the zone's boundary wasn't tested."}, "notes": ["The force constants are from frozen waves at 21 distinct wavevectors, on a superlattice that is at least 12 Å across.", "The electrons are smeared by 0.15 eV, which weakens any anomaly that comes from the Fermi surface.", "The sums over the modes are given whether or not the crystal survives to each temperature, and leave out anharmonicity, thermal expansion and the electrons' part.", "The k-points can move a metal's low modes far: in our tests a denser mesh raised one by half in one metal, and made a large imaginary one real in another.", "An instability that the Fermi surface causes between the calculated wavevectors could be missed, as could a weak one to a uniform strain.", "The Debye temperature is that of a Debye spectrum with the same mean frequency, and can lie far from the usual one, which rests on the sound waves.", "The dispersion's lines are in the reciprocal axes of the conventional cell, and run from Γ up to the wave that doubles the primitive cell. A point with * is interpolated, which is least sure for the lowest branches, and can make a real mode imaginary.", "Wavevectors q are in the reciprocal axes of the conventional cell. After ≡ comes the shortest equivalent one."], "values": {"has_imaginary_modes": false, "highest_frequency_cm-1": 740, "optical_frequencies_at_gamma_cm-1": [148, 151, 155, 156, 206, 230, 232, 242, 294, 381, 395, 431, 444, 482, 513, 567, 590, 592, 597, 602, 710], "frequencies_at_zone_boundary_cm-1": {"q = (1, 0, 0) ≡ (0, 1, 0)": [77, 78, 90, 92, 133, 151, 173, 179, 232, 233, 248, 299, 385, 396, 428, 442, 479, 514, 575, 584, 590, 598, 603, 708], "q = (1/2, 1/2, 0)": [138, 142, 159, 161, 198, 203, 227, 234, 245, 258, 262, 273, 449, 477, 480, 496, 498, 507, 548, 576, 577, 642, 672, 717], "q = (0, 0, 1/2)": [156, 156, 162, 162, 218, 218, 226, 226, 244, 244, 295, 295, 488, 488, 493, 493, 497, 497, 577, 577, 605, 605, 705, 705], "q = (1, 0, 1/2) ≡ (0, 1, 1/2)": [162, 162, 162, 162, 192, 192, 241, 241, 250, 250, 293, 293, 486, 486, 494, 494, 499, 499, 576, 576, 605, 605, 706, 706], "q = (1/2, 1/2, 1/2)": [169, 169, 190, 190, 216, 216, 257, 257, 263, 263, 269, 269, 441, 441, 485, 485, 502, 502, 600, 600, 648, 648, 689, 689]}, "dispersion_cm-1": {"(ζ, 0, 0)": {"ζ = 0": [0, 0, 0, 148, 151, 155, 156, 206, 230, 232, 242, 294, 381, 395, 431, 444, 482, 513, 567, 590, 592, 597, 601, 710], "ζ = 1/4*": [119, 126, 166, 168, 169, 190, 192, 231, 233, 242, 265, 283, 457, 465, 465, 483, 490, 509, 564, 582, 584, 621, 634, 721], "ζ = 1/2": [138, 141, 159, 161, 194, 209, 227, 230, 248, 257, 262, 273, 449, 477, 480, 496, 498, 507, 548, 577, 577, 642, 672, 717], "ζ = 3/4*": [133, 136, 141, 150, 192, 206, 209, 220, 220, 246, 258, 289, 454, 457, 471, 485, 488, 508, 571, 572, 585, 621, 635, 721], "ζ = 1": [77, 78, 90, 92, 133, 151, 173, 179, 232, 233, 248, 299, 385, 396, 428, 442, 479, 514, 575, 584, 590, 598, 603, 708]}, "(0, ζ, 0)": {"ζ = 0": [0, 0, 0, 148, 151, 155, 156, 206, 230, 232, 242, 294, 381, 395, 431, 444, 482, 513, 567, 590, 592, 597, 601, 710], "ζ = 1/4*": [21, 21, 38, 138, 139, 163, 164, 201, 230, 232, 243, 294, 382, 395, 431, 444, 481, 513, 568, 590, 591, 597, 602, 709], "ζ = 1/2": [42, 42, 76, 122, 123, 169, 172, 189, 231, 232, 245, 296, 383, 395, 430, 443, 480, 513, 570, 588, 590, 598, 602, 708], "ζ = 3/4*": [62, 63, 104, 105, 110, 169, 172, 177, 231, 233, 247, 298, 384, 396, 429, 443, 479, 514, 573, 586, 590, 598, 603, 708], "ζ = 1": [77, 78, 90, 92, 133, 151, 173, 179, 232, 233, 248, 299, 385, 396, 428, 442, 479, 514, 575, 584, 590, 598, 603, 708]}, "(0, 0, ζ)": {"ζ = 0": [0, 0, 0, 148, 151, 155, 156, 206, 230, 232, 242, 294, 381, 395, 431, 444, 482, 513, 567, 590, 592, 597, 601, 710], "ζ = 1/8*": [59, 73, 114, 155, 165, 165, 169, 214, 233, 235, 251, 291, 404, 428, 448, 465, 481, 525, 567, 590, 592, 595, 601, 720], "ζ = 1/4": [118, 127, 160, 173, 174, 189, 190, 238, 238, 247, 272, 284, 449, 474, 477, 480, 499, 538, 576, 586, 593, 595, 608, 737], "ζ = 3/8*": [153, 163, 163, 164, 177, 217, 222, 241, 245, 246, 284, 290, 476, 480, 492, 495, 502, 519, 574, 582, 600, 609, 649, 736], "ζ = 1/2": [156, 156, 162, 162, 218, 218, 226, 226, 244, 244, 295, 295, 488, 488, 493, 493, 497, 497, 577, 577, 605, 605, 705, 705]}}, "density_of_states": {"bin_width_cm-1": 40, "percent_of_modes": [0, 0, 1, 9, 13, 11, 13, 2, 0, 1, 2, 9, 12, 2, 11, 6, 3, 2, 3]}, "mean_frequency_cm-1": 380, "mean_frequency_by_element_cm-1": {"Nb": 219, "B": 584, "N": 495}, "debye_temperature_of_the_mean_frequency_K": 728, "widest_gap_cm-1": 82, "branch_groups": [{"branches": 12, "range_cm-1": [0, 299], "kinetic_energy_percent": {"Nb": 96}}, {"branches": 6, "range_cm-1": [381, 538], "kinetic_energy_percent": {"N": 64, "B": 31}}, {"branches": 6, "range_cm-1": [548, 740], "kinetic_energy_percent": {"B": 66, "N": 31}}], "zero_point_energy_meV_per_atom": 70.6, "vibrational_free_energy_meV_per_atom": {"50 K": 71, "100 K": 70, "200 K": 63, "298 K": 49, "600 K": -29, "1000 K": -188}, "vibrational_entropy_J_per_K_mol_atoms": {"50 K": 0.5, "100 K": 3.2, "200 K": 10.4, "298 K": 17.0, "600 K": 31.7, "1000 K": 43.8}, "isochoric_heat_capacity_J_per_K_mol_atoms": {"50 K": 1.6, "100 K": 6.7, "200 K": 14.3, "298 K": 18.6, "600 K": 23.0, "1000 K": 24.2}, "isochoric_specific_heat_at_298_K_J_per_g_K": 0.353, "mean_on_site_force_constant_N_per_m": {"Nb": 297, "B": 225, "N": 209}, "rms_displacement_along_one_axis_at_298_K_Å": {"Nb": 0.049, "B": 0.062, "N": 0.061}, "rms_displacement_along_one_axis_at_0_K_Å": {"Nb": 0.03, "B": 0.053, "N": 0.051}, "rms_displacement_by_axis_at_298_K_Å": {"Nb": {"a": 0.049, "b": 0.048, "c": 0.048}, "B": {"a": 0.058, "b": 0.069, "c": 0.057}, "N": {"a": 0.063, "b": 0.058, "c": 0.062}}}, "structure": {"cell": {"a": 3.166, "b": 17.91, "c": 3.115}, "sites": [["Nb", "4c", 0, 0.073, 0.25], ["Nb", "4c", 0, 0.3187, 0.25], ["B", "4c", 0, 0.4728, 0.25], ["N", "4c", 0, 0.1944, 0.25]], "relaxed_in": "r²SCAN", "starting_structure": "a calculated one from the Open Quantum Materials Database"}, "ground_state": {"method": "r²SCAN", "program": "dft", "energy_above_hull_meV_per_atom": 33, "magnetic_order": "none"}, "notes_on_the_results": {"notes": ["The zone's boundary is listed only where a wave doubles the cell. The softest mode there has 90% of its kinetic energy on Nb, and moves the atoms mostly along a."]}, "run_times": {"this_property": ["r²SCAN single point (8 atoms, 1,280 k-points): 21 s on 4 vCPUs (AMD EPYC).", "r²SCAN single point, 129 runs: from 14 s (8 atoms, 1,280 k-points) to 2.1 min (32 atoms, 320 k-points) on 16 vCPUs (AMD EPYC), summing to 2.7 h.", "phonopy, phonon spectrum and thermal properties from given force constants (8 atoms): 2 s on 4 vCPUs (AMD EPYC).", "phonopy, phonon density of states from given force constants (8 atoms): 2 s on 4 vCPUs (AMD EPYC).", "phonopy, phonon dispersion from given force constants (8 atoms): 2 s on 4 vCPUs (AMD EPYC).", "Together these used 43 vCPU-hours."]}}